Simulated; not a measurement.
{"formula": "CaMgSn", "space_group": "P-62m", "property": "relaxed structure and formation energy", "method": {"name": "r²SCAN", "program": "dft", "known_error": "On alloys and other crystals with few anions or none in our tests, it missed measured formation enthalpies by 0.05 eV per atom and volumes by 1.5% on average. Its competing phases and elements may have used one too. Put on one zero, their energies agreed within 0.13 meV per atom in nine of ten, but about one magnetic run in fifty ended in another state."}, "notes": ["A learned potential took the relaxation's first steps, and DFT finished it. No distortion of lower symmetry was looked for, except any that an order of spins or orbitals brings, so the crystal may be unstable against one.", "The values with spin–orbit coupling rest on a further run, with no atom moved. All the others leave it out.", "The hull is built from a list of measured and predicted phases of these elements, in the same method. Most of those were relaxed by a learned potential and then loosely by DFT, which in a few left the potential's cell as it was.", "A label such as Sn1 counts that element's sites, in the structure's order.", "The formation energy is relative to fcc Ca, hcp Mg and grey Sn.", "r²SCAN puts grey tin, the reference for Sn, about 0.1 eV per atom too far below white tin, the metal (against the real difference in Mehl et al., arXiv:2010.07168). So a metal's formation energy can be about 0.1 eV too high for each Sn atom, as our fit to measured intermetallics also finds, with a wide scatter. That changes its energy above the hull only where elemental Sn is a competing phase."], "caution": "Some of these results are doubtful; see the notes after them.", "values": {"formation_energy_eV_per_atom": -0.649, "energy_above_hull_meV_per_atom": 0, "cohesive_energy_eV_per_atom": 3.0, "band_gap_eV": 0.0, "states_at_fermi_level_per_eV_per_atom": 0.005, "unenhanced_sommerfeld_coefficient_mJ_per_K2_per_mol_of_atoms": 0.012, "density_g_per_cm3": 3.79, "volume_Å3_per_atom": 26.74, "magnetic_order": "none", "formation_energy_with_spin_orbit_eV_per_atom": -0.65, "band_gap_with_spin_orbit_eV": 0.0, "states_at_fermi_level_with_spin_orbit_per_eV_per_atom": 0.007, "dimensions_of_bonding": 3, "is_polar": false, "nearest_neighbours_Å": {"Mg–Sn": 2.94, "Ca–Sn": 3.28}, "neighbours": {"Ca": "5 Sn at 3.28 Å, 6 Mg (2 at 3.43 and 4 at 3.70 Å) and 4 Ca at 3.96 Å", "Mg": "4 Sn (2 at 2.94 and 2 at 3.03 Å), 2 Mg at 3.31 Å and 6 Ca (2 at 3.43 and 4 at 3.70 Å)", "Sn1": "6 Mg at 3.03 Å and 3 Ca at 3.28 Å", "Sn2": "3 Mg at 2.94 Å and 6 Ca at 3.28 Å"}, "lowest_mixture_of_other_formulas": [{"formula": "Ca3Mg4Sn4", "space_group": "Immm", "share_of_atoms": 0.733, "formation_energy_eV_per_atom": -0.555, "structure_is_from": "Alexandria"}, {"formula": "Ca2Sn", "space_group": "Pnma", "share_of_atoms": 0.2, "formation_energy_eV_per_atom": -0.766, "structure_is_from": "the Materials Project"}, {"formula": "Mg", "share_of_atoms": 0.067}], "energy_above_that_mixture_meV_per_atom": -88}, "measured": ["Measured on CaMgSn (Pnma): volume 26.68 Å³/atom (diffraction)."], "structure": {"cell": {"a": 7.677, "c": 4.716}, "sites": [["Ca", "3f", 0.4271, 0, 0], ["Mg", "3g", 0.7511, 0, 0.5], ["Sn", "1a", 0, 0, 0], ["Sn", "2d", "1/3", "2/3", 0.5]], "relaxed_in": "r²SCAN", "before_relaxation": {"source": "a calculated one from the Open Quantum Materials Database", "space_group": "P-62m", "cell": {"a": 7.653, "c": 4.741}, "sites": [["Ca", "3f", 0.4306, 0, 0], ["Mg", "3g", 0.7526, 0, 0.5], ["Sn", "1a", 0, 0, 0], ["Sn", "2d", "1/3", "2/3", 0.5]]}}, "notes_on_the_results": {"notes": ["The states at the Fermi level are averaged over about 0.1 eV. The mesh of k-points doesn't resolve so few, so they and the Sommerfeld coefficient are only rough.", "Another structure of this formula, a measured one (COD 1539684) in space group Pnma, lies 1 meV per atom below the crystal, which counts as a tie, and has nearly the same volume.", "No moments survive from a start with parallel spins.", "Any gap is under 0.05 eV, as the valence and conduction bands touch or nearly do. They are at most 0.03 eV apart.", "With spin–orbit coupling any gap is at most 0.04 eV.", "Its bands, in r²SCAN, touch or overlap only slightly, and that functional can close a real gap."]}, "run_times": {"relaxation_and_ground_state": ["The learned potential PET-MAD, first guess at the structure, which DFT may not use (9 atoms): 12 s on 4 vCPUs (AMD EPYC).", "r²SCAN single point, 4 runs (9 atoms): from 10 s (200 k-points, light settings) to 19 s (200 k-points, spin-polarised, light settings) on 4 vCPUs (AMD EPYC), summing to 63 s.", "r²SCAN relaxation (9 atoms, 200 k-points, 4 steps): 20 s on 4 vCPUs (AMD EPYC).", "r²SCAN single point with band energies, 2 runs (9 atoms, 225 k-points): 17 s (bands at 108 k-points) and 19 s (bands at 296 k-points) on 16 vCPUs (AMD EPYC).", "r²SCAN single point with band energies (9 atoms, 225 k-points, bands at 3 k-points): 18 s on 4 vCPUs (AMD EPYC).", "r²SCAN single point with density of states (9 atoms, 96 k-points, 768-point k-mesh for the density of states): 26 s on 4 vCPUs (AMD EPYC).", "r²SCAN+SOC single point with density of states (9 atoms, 96 k-points, 768-point k-mesh for the density of states): 58 s on 16 vCPUs (AMD EPYC).", "r²SCAN+SOC single point with band energies (9 atoms, 96 k-points, bands at 9 k-points): 16 s on 16 vCPUs (AMD EPYC).", "Together these used 39 vCPU-minutes."]}}